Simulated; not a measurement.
{"formula": "Co5Pt", "space_group": "Amm2", "property": "magnetocrystalline anisotropy and orbital moments", "method": {"name": "r²SCAN with spin–orbit coupling, in the projected form, by second variation, summed by tetrahedra", "program": "dft", "known_error": "On 20 ferromagnetic metals in our tests, given their measured structures and orders, it had the measured easy direction for 16 and the anisotropy constant within a factor of two for 10, but another order can reverse its sign. r²SCAN has no unique form for spins that can tilt. On 60 random magnets with small cells, in the DFT code but with smearing, older PAW data and coarser k-meshes, the spin–orbit part in its multicollinear form, which we trust less, differed from the projected form's by a median of 21%, and had the other sign for 6. In the projected form, second variation came within 10% of self-consistent runs for 56 of the 58 of those that had both."}, "notes": ["The anisotropy field is 2K/M, the magnetic hardness is √(K/μ₀M²), and the bound on the energy product is for a coercivity as large as that field.", "With so heavy an element, second variation can be a third off a self-consistent result.", "The anisotropy is for 0 K, and includes the dipolar energy. We haven't tested the orbital moments against measurements.", "An element's sites are numbered as they come in the structure.", "The remaining notes are on the crystal's structure and ground state.", "r²SCAN puts the magnetic metals Cr, Fe and Co too low in energy beside many of their compounds, so one that has been made can seem unstable, most of all where that element is among its competing phases.", "r²SCAN can give a metal moments that are too large, or that the real one lacks, and can choose the wrong order."], "caution": "The crystal's structure or ground state is in some doubt; see the notes after the results.", "values": {"anisotropy_constant_MJ_per_m3": 4.27, "anisotropy_energy_meV_per_magnetic_atom": 0.37, "easy_axis": "a", "direction_is_clear_of_the_k_point_error": true, "anisotropy_field_T": 6.7, "magnetic_hardness_parameter": 1.44, "bound_on_the_energy_product_kJ_per_m3": 515, "spin_magnetisation_T": 1.61, "orbital_moments_μB": {"spins along a": {"Co1": 0.101, "Co2": 0.101, "Co3": 0.086, "Co4": 0.078, "Co5": 0.084, "Pt": 0.086}, "spins along b": {"Co1": 0.081, "Co2": 0.082, "Co3": 0.09, "Co4": 0.077, "Co5": 0.081, "Pt": 0.1}}}, "structure": {"cell": {"a": 4.083, "b": 2.604, "c": 13.111}, "sites": [["Co", "2a", 0, 0, 0], ["Co", "2a", 0, 0, 0.3186], ["Co", "2a", 0, 0, 0.6589], ["Co", "2b", 0.5, 0, 0.2066], ["Co", "2b", 0.5, 0, 0.5507], ["Pt", "2b", 0.5, 0, 0.8791]], "relaxed_in": "r²SCAN", "starting_structure": "a calculated one from the Alexandria database"}, "ground_state": {"method": "r²SCAN", "program": "dft", "energy_above_hull_meV_per_atom": 66, "magnetic_order": "ferromagnetic"}, "notes_on_the_results": {"notes": ["Spin–orbit coupling is added to the collinear state by second variation. In r²SCAN the spin moments within atomic spheres are Co1 2.01, Co2 2.04, Co3 1.97, Co4 1.97, Co5 1.96, Pt 0.40 μB. The magnetic atoms are taken to be those of Co1, Co2, Co3, Co4 and Co5.", "The easiest direction is a. Spins along b cost 0.372 meV per magnetic atom more, and along c, the hardest, 0.380. The barrier between the first two is K = 4.27 MJ/m³, to within about 0.22 from the k-points and how they are summed.", "In meV per magnetic atom, the energy along b less that along a is made of +0.364 from spin–orbit coupling in second variation with smearing, +0.009 from removing the smearing and −0.001 from the dipolar fields between the atoms (without a sample's shape). Half the change in each element's spin–orbit energy is Co −0.010, Pt +0.354. That splits what two elements cause together equally between them, and would add up to the first part if second order were exact.", "Orbital moments are means over a site's atoms, projected on orthogonalised (Löwdin) atomic orbitals, in second variation, and positive where parallel to the atom's spin.", "The dipolar part is summed over the spin density of the run without spin–orbit coupling. It leaves out each atom's field on itself, taking an atom to be all the points that lie nearest to it.", "In its projected form, r²SCAN sees the spin density only along the direction that is being tested, so a tilt of the spins away from that direction has no exchange field.", "The finest k-mesh has 18,225 points. The directions' energies are summed on it by tetrahedra, which have no smearing but converge more slowly with the k-mesh. The density, the spin and orbital moments and the elements' shares have a Gaussian smearing of 0.1 eV. The PAW data and the cutoff, of 627 eV, are the defaults of the DFT code.", "The remaining notes are on the crystal's structure and ground state.", "Another structure of this formula, one from Alexandria in space group P-62m, lies 20 meV per atom below the crystal."]}, "run_times": {"this_property": ["r²SCAN single point (6 atoms, 675 k-points, spin-polarised): 79 s on 4 vCPUs (Intel Xeon).", "NumPy and SciPy, dipolar sum over the spin density: 5 s on 4 vCPUs (Intel Xeon).", "r²SCAN single point with force-theorem magnetic anisotropy, continued from the converged state, 2 runs (6 atoms, 675 k-points, spin-polarised): 11 min (5,400-point k-mesh for the non-self-consistent bands) and 26 min (18,225-point k-mesh for the non-self-consistent bands) on 4 vCPUs (Intel Xeon).", "Together these used 2.5 vCPU-hours."]}}